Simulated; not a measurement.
{"formula": "IrTe2Br", "space_group": "R3m", "property": "refractive index and optical absorption", "method": {"name": "r²SCAN+rVV10 by independent particles, moved to HSE06's gap, without excitons, local fields, phonons or spin–orbit coupling", "program": "dft", "known_error": "In our tests on 54 crystals with direct gaps over 1.2 eV, it missed the refractive index measured below the gap by 3% on average, while Abbe numbers were about a quarter too high, and absorption near the edge was often only half the measured."}, "notes": ["Local fields would lower the index and the absorption most for light polarised perpendicular to its layers. In our tests on four layered semiconductors, that index less the one within the layers was 0.2 to 0.6 too high, so a large birefringence may be half the real one, and a small one many times too small or of the wrong sign.", "The onsets share the error of HSE06's gap. In our tests on nine compounds of Pd, Pt or Ir without moments, none an oxide, fluoride or chloride, HSE06 missed the measured gap by 0.3 eV on average, either way.", "Coordinates of k are in the reciprocal axes of the conventional cell.", "The remaining notes are on the crystal's structure and ground state.", "With spin–orbit coupling a gap in r²SCAN+rVV10 is usually too narrow, so it needn't be nearer the real one than the gap without."], "caution": "Some of these results are doubtful; see the notes after them.", "structure": {"cell": {"a": 4.047, "c": 25.464}, "sites": [["Ir", "3a", 0, 0, 0], ["Te", "3a", 0, 0, 0.3767], ["Te", "3a", 0, 0, 0.611], ["Br", "3a", 0, 0, 0.4771]], "relaxed_in": "r²SCAN+rVV10", "starting_structure": "a calculated one from the Alexandria database"}, "values": {"refractive_index_at_long_wavelengths": 3.32, "electronic_permittivity": 11.0, "refractive_index_at_589_nm": 4.67, "refractive_index_at_589_nm_by_polarisation": {"across c": 4.5, "along c": 5.03}, "birefringence_at_long_wavelengths": 0.298, "birefringence_at_589_nm": 0.528, "abbe_number": null, "onset_of_direct_absorption_at_1_per_μm_eV": 1.83, "onset_above_band_gap_eV": 0.93, "onset_of_direct_absorption_at_10_per_μm_eV": 1.94, "direct_absorption_at_589_nm_per_μm": 31, "efficiency_of_an_ideal_solar_cell_0.5_μm_thick_by_direct_absorption_percent": 10.1}, "ground_state": {"method": "r²SCAN+rVV10", "program": "dft", "energy_above_hull_meV_per_atom": 81, "magnetic_order": "none"}, "notes_on_the_results": {"notes": ["Every transition is moved up by 0.46 eV, which makes the least direct gap 1.83 eV, as in HSE06. The band gap in HSE06 is 0.90 eV, and without phonons nothing is absorbed between the two.", "The transition across r²SCAN+rVV10's least direct gap, at a point near k = (0.26, 0, 1.03), is allowed: its Kane energy 2|p|²/m is 1.69 eV, as a mean over polarisations (1.1 across c and 3.0 along c).", "Up to 9 eV, the mean ε₂, smoothed by 0.1 eV, has peaks of 17 at 2.5 eV, 13 at 3.6 eV, 7.2 at 4.5 eV and 6.8 at 6.4 eV.", "Light of 589 nm lies above the direct gap, so the index there is the real part of a complex one, which we haven't tested and which can change fast with the wavelength. The mean index doesn't rise from 656 nm to 486, where it is 4.72 and 3.52, so it has no Abbe number.", "Sunlight (AM1.5G) offers 52.1 mA/cm² above the band gap of 0.90 eV, of which a film 500 nm thick on a mirror, with no reflection at its front, absorbs 18.8 by direct transitions. With only the radiative loss of a perfect absorber with that gap, a film's efficiency would be 10.1%. With so indirect a gap a real film also absorbs with a phonon's help, as silicon does, and could be far more efficient.", "Spin–orbit coupling, which is left out, narrows the least direct gap by 0.41 eV, and may move the onsets by as much. A solar cell's efficiency could be far from this one.", "The remaining notes are on the crystal's structure and ground state.", "In r²SCAN+rVV10, a gap as narrow as this crystal's is often half the real one, or less."]}, "run_times": {"this_property": ["HSE06 single point with band energies (4 atoms, 196 k-points, bands at 4 k-points): 32 s on 16 vCPUs (Intel Xeon).", "HSE06 single point (4 atoms, 196 k-points): 18 s on 16 vCPUs (Intel Xeon).", "r²SCAN+rVV10 single point with independent-particle optics (4 atoms, 338 k-points, 169-point k-mesh for the optics, 55 bands, k·p interpolation between the k-points): 48 s on 4 vCPUs (Intel Xeon).", "r²SCAN+rVV10 single point with independent-particle optics (4 atoms, 338 k-points, 1 k-point for the optics, 13 empty bands): 43 s on 4 vCPUs (Intel Xeon).", "Together these used 19 vCPU-minutes."]}}